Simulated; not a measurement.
{"formula": "Er6CoBr10", "space_group": "P-1", "property": "surface energy and band edges", "of": {"face": "(0 1 1)", "termination": "Br, with Br (out of ErBr) at 0.58 Å, Br at 0.91 Å, Er (out of ErBr) at 1.80 Å, Er at 2.09 Å and ErBr at 2.64 Å beneath it as cut"}, "method": {"name": "r²SCAN+rVV10 on a slab", "program": "our DFT code", "known_error": "Magnets with a gap are untested, and on ten faces of other crystals ionisation energies were on average 0.8 eV too low in r²SCAN and 0.4 eV off in HSE06, and up to 1.7 and 1.1 too low."}, "notes": ["The slab was started in the crystal's magnetic order, and no other was tried at the face.", "The cut isn't flat, but goes round some atoms.", "The cut breaks 3.9 Er–Br (2.97 to 2.99 Å) bonds per nm², for the two new faces together.", "The slab's atoms weren't shaken in DFT, so any distortion that orders the orbitals at the face may have been missed. In our tests with a U on six faces whose ions have a choice of orbitals, shaking lowered two surface energies, by 12 and 23%.", "The band edges leave out the 4f levels of Er, which may really lie in the gap and set the ionisation energy or the affinity.", "The slab is bare and stoichiometric. A learned potential (PET-OMat) chose its cut and starting positions, from which r²SCAN+rVV10 relaxed it, with its middle held. A reconstruction may have been missed.", "The remaining notes are on the crystal's structure and ground state.", "Er is calculated as trivalent, with its 4f electrons held in the core, so their moment and levels are left out. Its PAW file is pslibrary's, regenerated with an added f projector that was set by agreement with VASP.", "r²SCAN+rVV10 can choose the wrong magnetic order, or give one to a crystal that really has none."], "caution": "The crystal's structure or ground state is in some doubt; see the notes after the results.", "structure": {"cell": {"a": 7.11, "b": 8.77, "c": 8.919, "alpha": 108.28, "beta": 97.33, "gamma": 105.54}, "sites": [["Er", "2i", 0.0289, 0.7131, 0.9134], ["Er", "2i", 0.1201, 0.0433, 0.7517], ["Er", "2i", 0.3629, 0.1362, 0.1775], ["Co", "1a", 0, 0, 0], ["Br", "2i", 0.088, 0.3739, 0.8204], ["Br", "2i", 0.2064, 0.7325, 0.6442], ["Br", "2i", 0.2656, 0.0899, 0.4661], ["Br", "2i", 0.3597, 0.4648, 0.2771], ["Br", "2i", 0.4499, 0.8141, 0.0893]], "relaxed_in": "r²SCAN+rVV10", "starting_structure": "a calculated one from the Materials Project", "slab": {"atoms": 85, "thickness_A": 24.4, "surface_cell": {"a": 7.11, "b": 14.34, "gamma": 94.9}}}, "values": {"surface_energy_J_per_m2": 0.25, "ionisation_energy_eV": 4.1, "electron_affinity_eV": 3.84, "gap_at_face_eV": 0.26, "tensile_surface_stress_averaged_over_directions_N_per_m": 0.0, "outer_atoms_move_out_from_slab_middle_A": {"Br": 0.04}}, "ground_state": {"method": "r²SCAN+rVV10", "program": "our DFT code", "energy_above_hull_meV_per_atom": 0, "magnetic_order_without_4f_moments": "ferromagnetic", "kind_of_order_is_decided_in_this_method": false}, "notes_on_the_results": {"notes": ["A calculation of the band edges in HSE06 failed.", "The remaining notes are on the crystal's structure and ground state.", "The magnetic order is undecided, since the lowest states are too close to rank with confidence.", "The gap depends on the order: in r²SCAN+rVV10 and on the same k-points, another state, with opposed spins and no net moment, has a gap that is 0.11 eV wider.", "In r²SCAN+rVV10, a gap as narrow as this crystal's is often half the real one, or less."]}, "run_times": {"this_property": ["The learned potential PET-OMat, first guess at the structure, which DFT may not use (17 atoms): 10 s on 4 vCPUs (Intel Xeon).", "The learned potential PET-OMat, screening and relaxations of candidate slabs, 4 runs: from 32 s (at most 96 atoms, 1 face) to 4.3 min (at most 200 atoms, 5 faces) on 16 vCPUs, summing to 9.3 min.", "Our DFT code, r²SCAN+rVV10 relaxation in a fixed cell, 6 runs (spin-polarised, cell with vacuum): from 2.8 min (34 atoms, 12 k-points, 5 steps) to 14 min (85 atoms, 8 k-points, 4 steps) on 16 vCPUs (Intel Xeon), summing to 31 min.", "Our DFT code, r²SCAN+rVV10 single point, 12 runs (spin-polarised): from 34 s (17 atoms, 80 k-points) to 9.1 min (85 atoms, 8 k-points, cell with vacuum) on 16 vCPUs, summing to 28 min.", "Our DFT code, r²SCAN+rVV10 single point with band energies, 5 runs (spin-polarised): from 14 s (17 atoms, 18 k-points, bands at 1 k-point) to 18 min (85 atoms, 8 k-points, bands at 17 k-points, cell with vacuum) on 16 vCPUs (Intel Xeon), summing to 32 min.", "Our DFT code, HSE06 single point with band energies, 3 runs (17 atoms, 18 k-points, spin-polarised): from 14 min to 23 min (both of those: bands at 5 k-points) on 16 vCPUs, summing to 57 min.", "Our DFT code, PBEsol+U single point, 4 runs (17 atoms, 8 k-points, spin-polarised): 32 to 34 s each on 4 vCPUs (AMD EPYC), summing to 2.2 min.", "Our DFT code, PBEsol+U search for the lowest filling of the orbitals (17 atoms, 8 k-points, spin-polarised, light settings): 22 s on 4 vCPUs (AMD EPYC).", "Our DFT code, HSE06 single point, 2 runs (34 atoms, 6 k-points, spin-polarised, cell with vacuum): 2.4 to 2.9 h each on 16 vCPUs (Intel Xeon).", "Our DFT code, HSE06 single point, unfinished (51 atoms, 6 k-points, spin-polarised, cell with vacuum): 5.0 h on 32 vCPUs (Intel Xeon).", "Together these used 287 vCPU-hours.", "These runs were for 3 cuts of its faces together."]}}